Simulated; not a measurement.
{"title": "A matched pair for the selective deposition of HfO₂: HfCp(NMe₂)₃, with iPrOH as the inhibitor, on Ru(0001) and on HfO₂", "precursor": "HfCp(NMe₂)₃ [(cyclopentadienyl)tris(dimethylamido)hafnium]", "inhibitor": "iPrOH [isopropanol]", "co-reactant": "H₂O [water]", "series": ["Selective deposition: HfCp(NMe₂)₃ [(cyclopentadienyl)tris(dimethylamido)hafnium], after each inhibitor, on two surfaces. The first is bare Ru(0001), and the second is amorphous HfO₂ with 6.7 OH per nm²"], "method": "Plane-wave PAW DFT, on periodic slabs. Learned potentials quenched any glass and proposed the poses and paths, and r²SCAN+rVV10 refined the lowest, so it gives the structures, bond lengths and charges. The other functionals' energies are single points on those structures, with hybrids only where the slab has a gap. A lower pose or path may exist, and only a few sorts of first reaction were searched. On a layer those were up to three sorts at what is left of the surface, and one attack on the inhibitor.", "known_errors": "Such calculations failed our test of whether they predict a measured selectivity. A kinetic rule, which we fixed beforehand, turned their energies into a call of growth on one surface, on the other, or with no selectivity. It was right for 22 of 50 published cases (44%), where always saying “no selectivity” is right for 25. Of the 25 selective cases it got 6 and had 3 backwards, and it called 9 of the other 25 selective. Where all the functionals agreed it was right for 19 of 38. On 24 further cases it got 11, as does that same guess. This tests the slabs, the energies and that rule together, and says nothing of any one energy's accuracy. The simpler comparisons of rates that are given here weren't tested themselves, and neither they nor the methods' agreement should be read as a forecast of whether or where a film grows. Each surface is one small, ideal patch, which is taken to stay as it is. A rate is that of the most reactive site that was found, however scarce, so a face with few such sites can seem as reactive as one with many. Steps, grain boundaries, dirt, later reactions, the precursor's decomposition in the gas and the growth of nuclei are left out, so a ratio of first steps' rates isn't a film's selectivity. This method's transition states missed our check against measurements: r²SCAN+rVV10 put 18 of 19, mostly of small molecules on silicon and metals, lower against the gas than experiments do, and was off by 0.38 eV on average (76% of their mean size, or 3.7 decades in a rate at 250 °C), and rev-vdW-DF2 by 0.30 eV (59%). A second check judged r²SCAN+rVV10's mean errors by pass marks that we fixed beforehand. Its measurements are mostly of small molecules, and its desorptions mostly of weakly bound ones, near 200 K. The 55 free-energy barriers to desorption from metals were 22% off, mostly too high, which passes, but is no better than guessing one value for all (rev-vdW-DF2 was 30% off, mostly too low, and misses). Without Au and Ag r²SCAN+rVV10's error is 32%, which would miss. The 31 on bare oxides and graphite were 18% off, which passes (rev-vdW-DF2 was 29% off, and misses). The 20 prefactors of desorption were 1.5 decades off, mostly too high, which only just passes, but is no better than guessing one value for all. The 16 free-energy barriers to a first reaction on metals were 26% off, mostly too low, which misses (rev-vdW-DF2 was 26% off, mostly too low, and misses). The 14 free-energy barriers to a layer's decomposition on metals were 51% off, mostly too high, which misses, and is no better than guessing one value for all (rev-vdW-DF2 was 50% off, and misses). The worst was four times too high, in a perfect layer that left its fragments no free site, and 3 more layers gave no value. The 10 chances that a precursor reacts at a collision were 4.2 decades off, too high in 8, which misses, and is no better than guessing one value for all (rev-vdW-DF2 was 4.0 decades off, too high in 8, and misses). About half of those references are our estimates from the dose that saturates a face, whereas the calculation is for its best site. The 12 chances that H₂ or CH₄ reacts at a collision with a metal were 1.6 decades off, too high in 12, which passes (rev-vdW-DF2 was 1.0 decades off, too high in 10, and passes). The 43 full layers' densities were 27% off, which misses. On metals the outcome was right for 42 of 43 molecules that react on heating, and 18 of 27 that leave whole, which misses. Another 5 of its slowest cases hadn't ended. No rate was checked for a precursor of Mo, Ru or Hf, on a native oxide, or for any precursor on a layer.", "definitions": "Energies are electronic ones, in eV, with no zero-point term. A binding energy, a top and a reaction energy count from the surface and the molecule apart, and are negative where they lie lower. A reaction's top is its highest saddle, or what stands in for one, and its products may lie higher still. Its barrier is that top above the whole molecule's bound state, as it's given. No barrier was searched between that state and the gas or a path's start, so the desorption barrier is taken as the binding's size. A reaction's values are those of the site where its path was followed, and its product may lie lower at another. A table of the fastest reaction's rates takes each method's own fastest at each temperature. But on a layer each reaction's way in from the gas was followed too, and gives the top where it's the harder step. A layer's loss counts from the intact layer, with any co-reactant apart. It's that of one of the better-held molecules, so a weaker one may go sooner, and the last ones later. A method that has no value for it is given r²SCAN+rVV10's in the fates. Those and the uptakes are a freshly dosed layer's, before any co-reactant. A star marks what is bound to the surface, and ·H a molecule or ligand that has taken up a hydrogen.", "rates": {"about": "Rates are by transition-state theory, from each named method's energies on r²SCAN+rVV10's structures, with a value for each temperature. The spread is the range of the methods' logarithms. rev-vdW-DF2 and optB88-vdW are close kin, so their agreement shows little. Gases are ideal, with their translation, rigid rotation, symmetry number and spin. Calculated vibrations are r²SCAN+rVV10's harmonic ones, of the whole molecule and of the surface's light atoms that it engages. A small imaginary one counts as real, and any under 50 cm⁻¹ is raised to that. Estimated vibrations come from a rule of ours, which turns a gas's rigid motions into soft vibrations and is fitted to calculated ones, so their prefactors are only typical ones. On 919 calculated states, most of them outside that fit, it misses the free energy's thermal part by 12% on average (about 13-fold in a rate at 280 °C), and by far more with bulky ligands, so it's shifted to match a like calculated state where there is one. For a bulky precursor that is bonded or reacting on an insulator's layer, that shift instead comes from fits of ours to how tightly its structure is held, made on about 4,000 calculated states. With each face left out in turn, they miss those states' thermal part by 5% on average (about threefold in a rate at 250 °C). They're less sure in the most crowded states, and at a top that is no saddle. On a conductor's layer the same fits are used, and are less sure, since they were made on insulators. They're corrected there by half of their mean miss on the clean face, for that precursor or else for others. Every site is taken to cover 0.2 nm², to match the calculated one, to ignore its neighbours and to trap each molecule that strikes it while it's empty. Desorption follows from that by detailed balance. “At once” marks a constant over kT/h, about 10¹³ s⁻¹, where this theory fails and no spread is given. A reaction's rate is how fast an unreacted site is converted for good, if that were its only reaction. A product can fall back until its by-product leaves, or until a further step uses it up, which is assumed to take a second. Only the time that a site spends unreacted is counted, so a rate can exceed that step's. A layer's group that leaves as a molecule counts as lost only once it's in the gas. An H atom that splits off an arriving molecule on a metal is assumed not to return. The rate includes the wait for a molecule, so it can't exceed the collisions, and methods that all reach that limit may still differ on the barrier. Tunnelling, other conformers and a weakly bound molecule's free gliding are left out, so the spread isn't the whole error. These are single steps on an ideal face, and not rates of growth.", "celsius": [150, 250, 350], "pressures_Pa": {"precursor": 10, "inhibitor": 100, "co-reactant": 100}}, "surfaces": {"Ru(0001)": {"is": "bare Ru(0001)", "work_function_eV": {"r²SCAN+rVV10": 5.15}}, "HfO₂": {"is": "amorphous HfO₂ with 6.7 OH per nm²", "note": "This is one patch of 1.2 nm² of one glass, whose sites differ from each other and from other patches'.", "slab's_band_edges_from_the_vacuum_eV": {"r²SCAN+rVV10": {"highest_filled": -5.69, "lowest_empty": -1.4}, "HSE06-D3(BJ)": {"highest_filled": -6.39, "lowest_empty": -1.07}}}}, "precursor_on_the_clean_surfaces": {"HfO₂": {"cell": "1.19 nm², 105 atoms before the gas, 1×1 k-points and 540 eV", "doubts": ["Some of these results are doubtful; see the notes after them."], "whole_molecule": {"held_by": "1 bond between its Hf and the face's O, 1 bond between its N and the face's Hf and 1 hydrogen bond between its N and the face's H", "shortest_distances_Å": {"its Hf to the face's O": 2.12, "its N to the face's Hf": 2.43, "its N to the face's H": 1.7}, "its_most_stretched_bond": "Hf–N, by 14%", "bader_charge_of_the_bound_molecule_e": 0.07, "binding_energy_eV": {"r²SCAN+rVV10": -1.75, "rev-vdW-DF2": -1.42, "optB88-vdW": -1.76, "HSE06-D3(BJ)": -1.78, "ωB97M-V": -1.88, "spread": "0.46 eV (26%)"}, "vibrations": "calculated"}, "fastest_reaction_by_r²SCAN+rVV10_at_250_C": {"equation": "O–H* + HfCp(NMe₂)₃ → O–Hf(C₅H₅)(NMe₂)₂* + HNMe₂", "doubts": ["Some of these results are doubtful; see the notes after them."], "sort": "exchange of its NMe₂ with the face's O–H", "lengths_at_its_top_Å": {"O–H, parting": 1.12, "H–N, forming": 1.45, "Hf–O, forming": 2.11}, "reaction_energy_with_the_by_product_in_the_gas_eV": {"r²SCAN+rVV10": -1.68, "rev-vdW-DF2": -1.4, "optB88-vdW": -1.63, "HSE06-D3(BJ)": -1.87, "ωB97M-V": -1.83, "spread": "0.47 eV (28%)"}, "the_same_with_the_product_settled_to_a_lower_form_which_the_rates_do_not_use_eV": {"r²SCAN+rVV10": -1.89, "rev-vdW-DF2": -1.62, "optB88-vdW": -1.85, "HSE06-D3(BJ)": -2.09, "ωB97M-V": -2.02, "spread": "0.47 eV (25%)"}, "desorption_barrier_of_the_by_product_eV": {"r²SCAN+rVV10": 0.79, "rev-vdW-DF2": 0.63, "optB88-vdW": 0.79, "HSE06-D3(BJ)": 0.6, "ωB97M-V": 0.87, "spread": "0.27 eV (34%)"}, "vibrations": "calculated", "log10_prefactor_per_second_at_250_C": 12.5, "notes_on_the_results": {"doubts": ["Another proposed path, which might be lower, came to nothing in DFT."]}}, "other_reactions": [{"equation": "HfCp(NMe₂)₃ → Hf(C₅H₅)(NMe₂)₂* + NMe₂*", "doubts": ["Some of these results are doubtful; see the notes after them."], "notes_on_the_results": {"doubts": ["No barrier was found.", "At 250 °C its product mostly falls back.", "Its path starts from a shallow minimum 1.08 eV above the bound molecule in r²SCAN+rVV10, so a molecule that has settled needs at least that much.", "On its path the molecule comes near its periodic image, so the values include that contact.", "Its reaction energy is that of a lower form of the product, to which no way was calculated."]}}, {"equation": "O–H* + HfCp(NMe₂)₃ → O–Hf(NMe₂)₃* + CpH", "doubts": ["Some of these results are doubtful; see the notes after them."], "r²SCAN+rVV10": {"reaction_energy_with_the_by_product_in_the_gas_eV": -0.36, "the_same_with_the_product_settled_to_a_lower_form_which_the_rates_do_not_use_eV": -1.19}, "notes_on_the_results": {"doubts": ["On its path the molecule comes near its periodic image, so the values include that contact."]}}], "notes_on_the_results": {"doubts": ["The face has rearranged under the bound molecule, in that 1 of its Hf–O bonds parted. The binding includes that, and no barrier to it was searched for."]}}}, "inhibitor_on_the_clean_surfaces": {"Ru(0001)": {"cell": "1.01 nm², 64 atoms before the gas, 3×3 k-points and 540 eV", "whole_molecule": {"held_by": "1 bond between its O and the face's Ru", "shortest_distances_Å": {"its O to the face's Ru": 2.24}, "bader_charge_of_the_bound_molecule_e": 0.02, "binding_energy_eV": {"r²SCAN+rVV10": -1.09, "rev-vdW-DF2": -0.89, "optB88-vdW": -0.94, "spread": "0.20 eV (18%)"}, "vibrations": "calculated", "desorption": {"log10_prefactor_per_second_at_250_C": 16.6, "log10_rate_constant_per_second": {"r²SCAN+rVV10": [4.5, 6.8, 8.4], "rev-vdW-DF2": [6.9, 8.8, 10.0], "optB88-vdW": [6.3, 8.3, 9.6], "spread": [2.4, 2.0, 1.6]}}}, "fastest_reaction_by_r²SCAN+rVV10_at_250_C": {"equation": "iPrOH → OiPr* + H*, by O–H scission", "sort": "scission of its O–H bond", "lengths_at_its_top_Å": {"O–H, parting": 1.42}, "bader_charge_of_the_gas's_atoms_at_its_end_e": -0.78, "reaction_energy_eV": {"r²SCAN+rVV10": -1.96, "rev-vdW-DF2": -1.66, "optB88-vdW": -1.68, "spread": "0.30 eV (15%)"}, "vibrations": "calculated and estimated", "log10_prefactor_per_second_at_250_C": 12.7}, "other_reactions": [{"equation": "iPrOH → C₃H₇O* + H*, by C–H scission", "doubts": ["Some of these results are doubtful; see the notes after them."], "r²SCAN+rVV10": {"reaction_energy_eV": -1.42}, "notes_on_the_results": {"doubts": ["Its reaction energy is that of a lower form of the product, to which no way was calculated."]}}]}, "HfO₂": {"cell": "1.19 nm², 105 atoms before the gas, 1×1 k-points and 540 eV", "whole_molecule": {"held_by": "1 bond between its O and the face's Hf and 1 hydrogen bond between its H and the face's O", "shortest_distances_Å": {"its O to the face's Hf": 2.39, "its H to the face's O": 2.1}, "bader_charge_of_the_bound_molecule_e": 0.01, "binding_energy_eV": {"r²SCAN+rVV10": -1.25, "rev-vdW-DF2": -1.05, "optB88-vdW": -1.25, "HSE06-D3(BJ)": -1.26, "ωB97M-V": -1.31, "spread": "0.26 eV (21%)"}, "vibrations": "calculated", "desorption": {"log10_prefactor_per_second_at_250_C": 17.3, "log10_rate_constant_per_second": {"r²SCAN+rVV10": [3.7, 6.3, 8.1], "rev-vdW-DF2": [6.0, 8.2, 9.7], "optB88-vdW": [3.7, 6.3, 8.1], "HSE06-D3(BJ)": [3.6, 6.3, 8.0], "ωB97M-V": [3.0, 5.7, 7.6], "spread": [3.0, 2.5, 2.1]}}}, "fastest_reaction_by_r²SCAN+rVV10_at_250_C": {"equation": "OH* + iPrOH → OiPr* + H₂O", "sort": "condensation of its O–H with the face's O–H group", "lengths_at_its_top_Å": {"O–H, parting": 1.18, "H–O, forming": 1.24, "Hf–O, forming": 2.21}, "desorption_barrier_of_the_by_product_eV": {"r²SCAN+rVV10": 1.0, "rev-vdW-DF2": 0.87, "optB88-vdW": 0.96, "HSE06-D3(BJ)": 0.88, "ωB97M-V": 1.01, "spread": "0.14 eV (14%)"}, "vibrations": "calculated", "log10_prefactor_per_second_at_250_C": 12.8}, "other_reactions": [{"equation": "iPrOH → OiPr* + H*, by O–H scission", "r²SCAN+rVV10": {"reaction_energy_eV": -1.1}, "notes_on_the_results": {"doubts": ["At 250 °C its product mostly falls back."]}}]}}, "inhibitor_layers": {"Ru(0001)": {"form": "a layer of C₃H₇O from iPrOH, held by O–Ru bonds (iPrOH → C₃H₇O* + ½ H₂)", "molecules_in_the_cell": 6, "height_Å": 4.6, "bonds_to_the_face": {"O–Ru": {"for_each_molecule": 3.0, "mean_Å": 2.17}}, "share_of_the_face_hidden_from_above": 0.88, "widest_opening_from_above_Å": 2.4, "widest_opening_with_one_missing_Å": 3.6, "energy_of_adding_the_first_eV": {"r²SCAN+rVV10": -1.24, "rev-vdW-DF2": -1.09, "optB88-vdW": -1.18, "spread": "0.15 eV (12%)"}, "loss_by_heat": {"equation": "C₃H₇O* → C₃H₆O + H*", "doubts": ["Some of these results are doubtful; see the notes after them."], "reaction_energy_with_the_by_product_in_the_gas_eV": {"r²SCAN+rVV10": 1.16, "rev-vdW-DF2": 0.92, "optB88-vdW": 1.09, "spread": "0.24 eV (21%)"}, "vibrations": "calculated", "log10_rate_per_molecule_per_second": {"r²SCAN+rVV10": [4.2, 5.9, 7.1], "rev-vdW-DF2": [4.6, 6.3, 7.4], "optB88-vdW": [4.2, 5.9, 7.1], "spread": [0.4, 0.4, 0.3]}, "notes_on_the_results": {"doubts": ["A stretch of its way has no located saddle, and a higher one may lie there.", "The layer is crowded, in that its weakest molecule gains 0.4 eV less than a lone one in r²SCAN+rVV10. Any one molecule's loss can relieve that, so a fast loss may only thin the layer."]}}, "loss_by_H₂O": {"equation": "C₃H₇O* + H₂O → iPrOH + OH*", "doubts": ["Some of these results are doubtful; see the notes after them."], "note": "In r²SCAN+rVV10 its top is crossed far faster than this, and the rate is set by the escape of what leaves.", "reaction_energy_with_the_by_product_adsorbed_eV": {"r²SCAN+rVV10": -0.57, "rev-vdW-DF2": -0.41, "optB88-vdW": -0.45, "spread": "0.16 eV (28%)"}, "reaction_energy_with_the_by_product_in_the_gas_eV": {"r²SCAN+rVV10": 0.61, "rev-vdW-DF2": 0.53, "optB88-vdW": 0.63, "spread": "0.10 eV (16%)"}, "the_same_with_the_product_settled_to_a_lower_form_which_the_rates_do_not_use_eV": {"r²SCAN+rVV10": 0.5, "rev-vdW-DF2": 0.42, "optB88-vdW": 0.54, "spread": "0.12 eV (24%)"}, "vibrations": "calculated", "notes_on_the_results": {"doubts": ["A path with a saddle 0.15 eV lower was passed over, for its poorer product or its other stages.", "This is of H₂O's binding. The face has rearranged under the bound molecule, in that 2 of its Ru–O bonds parted. The binding includes that, and no barrier to it was searched for.", "The layer is crowded, in that its weakest molecule gains 0.4 eV less than a lone one in r²SCAN+rVV10. Any one molecule's loss can relieve that, so a fast loss may only thin the layer."]}}}, "HfO₂": {"form": "a layer of C₃H₇O from iPrOH, held by O–Hf bonds, in place of some of the face's OH (iPrOH + OH* → C₃H₇O* + H₂O)", "molecules_in_the_cell": 6, "molecules_per_nm2": 5.0, "height_Å": 2.8, "bonds_to_the_face": {"O–Hf": {"for_each_molecule": 1.7, "mean_Å": 2.15}}, "share_of_the_face_hidden_from_above": 0.91, "widest_opening_from_above_Å": 1.8, "widest_opening_with_one_missing_Å": 1.9, "face's_protons_left_in_the_cell": {"O–H": 2}, "energy_of_adding_the_first_eV": {"r²SCAN+rVV10": -0.2, "rev-vdW-DF2": -0.16, "optB88-vdW": -0.26, "HSE06-D3(BJ)": -0.26, "ωB97M-V": -0.23, "spread": "0.10 eV (50%)"}, "loss_by_heat": {"equation": "C₃H₇O* + H* → iPrOH", "doubts": ["Some of these results are doubtful; see the notes after them."], "reaction_energy_with_the_by_product_in_the_gas_eV": {"r²SCAN+rVV10": 1.19, "rev-vdW-DF2": 0.93, "optB88-vdW": 1.13, "HSE06-D3(BJ)": 1.14, "ωB97M-V": 1.26, "spread": "0.33 eV (28%)"}, "vibrations": "calculated", "log10_rate_per_molecule_per_second": {"r²SCAN+rVV10": [4.9, 7.5, 9.0], "rev-vdW-DF2": [7.9, 9.4, 10.1], "optB88-vdW": [5.5, 7.9, 9.4], "HSE06-D3(BJ)": [5.5, 7.8, 9.1], "ωB97M-V": [4.1, 6.8, 8.4], "spread": [2.6, 1.7]}, "notes_on_the_results": {"doubts": ["The step C₃H₇O* + H* → iPrOH uses up a cell's 2 remaining acidic H, so by itself it can take at most 2 of its 6 molecules, and only thins the layer.", "The layer is crowded, in that its weakest molecule gains 0.6 eV less than a lone one in r²SCAN+rVV10. Any one molecule's loss can relieve that, so a fast loss may only thin the layer."]}}, "loss_by_H₂O": {"equation": "C₃H₇O* + H₂O → iPrOH + OH*", "doubts": ["Where a top has no imaginary vibration, its softest one is taken as the reaction's.", "Some of these results are doubtful; see the notes after them."], "reaction_energy_with_the_by_product_in_the_gas_eV": {"r²SCAN+rVV10": 0.09, "rev-vdW-DF2": 0.06, "optB88-vdW": 0.22, "HSE06-D3(BJ)": 0.15, "ωB97M-V": 0.22, "spread": "0.16 eV"}, "vibrations": "calculated", "notes_on_the_results": {"doubts": ["Its top has no imaginary vibration among the atoms that were moved, so it's very flat, or needs more of the face to move.", "The layer is crowded, in that its weakest molecule gains 0.6 eV less than a lone one in r²SCAN+rVV10. Any one molecule's loss can relieve that, so a fast loss may only thin the layer."]}}, "notes_on_the_results": {"doubts": ["At 200 °C, with the inhibitor at 100 Pa and what it gives off at 0.1 Pa, this layer's free energy is about 0.2 eV a cell above that of a layer of 5 molecules, by r²SCAN+rVV10 and a lone molecule's thermal terms. So it would fill only with more of the inhibitor, or less of that gas."]}}}, "precursor_on_a_full_layer": {"Ru(0001)": {"note": "These take the layer as given, though r²SCAN+rVV10 doesn't show it to stay at 150 or 250 or 350 °C.", "cell": "1.57 nm², with 166 atoms in the slab and its layer, 2×2 k-points and a cutoff of 540 eV", "whole_molecule": {"held_by": "no bond or hydrogen bond, going by distances", "shortest_distances_Å": {"its H to an inhibitor's H": 2.21}, "bader_charge_of_the_bound_molecule_e": 0.0, "binding_energy_eV": {"r²SCAN+rVV10": -0.66, "rev-vdW-DF2": -0.54, "optB88-vdW": -0.82, "spread": "0.28 eV (42%)"}, "vibrations": "estimated", "desorption": {"log10_rate_constant_per_second": {"r²SCAN+rVV10": [12.5, "at once", "at once"], "rev-vdW-DF2": ["at once", "at once", "at once"], "optB88-vdW": [10.6, 12.3, "at once"]}}}, "fastest_reaction_by_r²SCAN+rVV10_at_250_C": {"equation": "HfCp(NMe₂)₃ → C₁₁H₂₂HfN₃* + H*, by C–H scission", "doubts": ["Some of these results are doubtful; see the notes after them."], "sort": "scission of one of its C–H bonds", "lengths_at_its_top_Å": {"C–H, parting": 1.54}, "reaction_energy_eV": {"r²SCAN+rVV10": -0.39, "rev-vdW-DF2": 0.17, "optB88-vdW": 0.01, "spread": "0.56 eV (144%)"}, "vibrations": "estimated", "log10_prefactor_per_second_at_250_C": 11.7, "notes_on_the_results": {"doubts": ["By r²SCAN+rVV10 at 250 °C its H could return within a second, so its rate holds only if that H is carried off.", "The search moved inhibitors by up to 2.9 Å across the face, and the energies include that. No barrier to those moves was calculated, so the layer may block more than this shows."]}}, "other_reactions": [{"equation": "[C₃H₇O]* + HfCp(NMe₂)₃ → NMe₂* + [C₃H₇O]Hf(C₅H₅)(NMe₂)₂, where the inhibitor's group is in square brackets", "doubts": ["Some of these results are doubtful; see the notes after them."], "r²SCAN+rVV10": {"reaction_energy_with_the_by_product_in_the_gas_eV": -0.59}, "notes_on_the_results": {"doubts": ["Its saddle wasn't followed down to the reactants and the products.", "The surface without what leaves was built afresh from the undisturbed layer, which gave a lower form than the search's own. No path to that form was searched."]}}]}, "HfO₂": {"note": "These take the layer as given, though r²SCAN+rVV10 doesn't show it to stay at 150 or 250 or 350 °C.", "cell": "1.19 nm², with 159 atoms in the slab and its layer, 1×1 k-points and a cutoff of 540 eV", "not_searched": ["The clean face's reaction O–H* + HfCp(NMe₂)₃ → O–Hf(NMe₂)₃* + CpH wasn't searched here.", "The clean face's reaction HfCp(NMe₂)₃ → Hf(C₅H₅)(NMe₂)₂* + NMe₂* wasn't searched here."], "whole_molecule": {"held_by": "no bond or hydrogen bond, going by distances", "shortest_distances_Å": {"its H to an inhibitor's H": 2.25}, "height_of_its_Hf_above_the_undisturbed_layer's_highest_heavy_atom_Å": 2.1, "bader_charge_of_the_bound_molecule_e": 0.01, "binding_energy_eV": {"r²SCAN+rVV10": -0.77, "rev-vdW-DF2": -0.69, "optB88-vdW": -1.03, "HSE06-D3(BJ)": -0.81, "ωB97M-V": -0.89, "spread": "0.34 eV (44%)"}, "vibrations": "estimated", "desorption": {"log10_prefactor_per_second_at_250_C": 19.1, "log10_rate_constant_per_second": {"r²SCAN+rVV10": [11.3, 12.8, "at once"], "rev-vdW-DF2": [12.2, "at once", "at once"], "optB88-vdW": [8.1, 10.2, 11.6], "HSE06-D3(BJ)": [10.8, 12.4, "at once"], "ωB97M-V": [9.8, 11.6, 12.8], "spread": [4.1, null, null]}}}}}, "precursor_on_a_layer_with_one_molecule_missing": {"Ru(0001)": {"note": "These take the layer as given, though r²SCAN+rVV10 doesn't show it to stay at 150 or 250 or 350 °C.", "cell": "1.57 nm², with 155 atoms in the slab and its layer, 2×2 k-points and a cutoff of 540 eV", "not_searched": ["No further reaction was searched, since in the learned potential the precursor reacts freely with the face itself."], "whole_molecule": {"held_by": "bonding of its C to the face's Ru", "shortest_distances_Å": {"its C to the face's Ru": 2.17}, "height_of_its_Hf_above_the_undisturbed_layer's_highest_heavy_atom_Å": 0.7, "bader_charge_of_the_bound_molecule_e": -0.35, "binding_energy_eV": {"r²SCAN+rVV10": -1.46, "rev-vdW-DF2": -1.07, "optB88-vdW": -1.19, "spread": "0.39 eV (27%)"}, "vibrations": "estimated", "desorption": {"log10_prefactor_per_second_at_250_C": 21.6, "log10_rate_constant_per_second": {"r²SCAN+rVV10": [3.7, 7.1, 9.4], "rev-vdW-DF2": [8.3, 10.9, 12.6], "optB88-vdW": [6.8, 9.7, 11.6], "spread": [4.6, 3.2]}}}, "fastest_reaction_by_r²SCAN+rVV10_at_250_C": {"equation": "HfCp(NMe₂)₃ → C₁₁H₂₂HfN₃* + H*, by C–H scission", "doubts": ["Some of these results are doubtful; see the notes after them."], "sort": "scission of one of its C–H bonds", "lengths_at_its_top_Å": {"C–H, parting": 1.54}, "reaction_energy_eV": {"r²SCAN+rVV10": -1.65, "rev-vdW-DF2": -1.2, "optB88-vdW": -1.36, "spread": "0.45 eV (27%)"}, "vibrations": "estimated", "log10_prefactor_per_second_at_250_C": 14.2, "notes_on_the_results": {"doubts": ["By r²SCAN+rVV10 at 250 °C its H could return within a second, so its rate holds only if that H is carried off.", "Its saddle wasn't followed down to the reactants and the products.", "The search moved inhibitors by up to 1.6 Å across the face, and the energies include that. No barrier to those moves was calculated, so the layer may block more than this shows."]}}}, "HfO₂": {"note": "These take the layer as given, though r²SCAN+rVV10 doesn't show it to stay at 150 or 250 or 350 °C.", "cell": "1.19 nm², with 150 atoms in the slab and its layer, 1×1 k-points and a cutoff of 540 eV", "not_searched": ["The clean face's reaction O–H* + HfCp(NMe₂)₃ → O–Hf(NMe₂)₃* + CpH wasn't searched here.", "The clean face's reaction HfCp(NMe₂)₃ → Hf(C₅H₅)(NMe₂)₂* + NMe₂* wasn't searched here."], "whole_molecule": {"held_by": "no bond or hydrogen bond, going by distances", "shortest_distances_Å": {"its H to an inhibitor's H": 2.09}, "height_of_its_Hf_above_the_undisturbed_layer's_highest_heavy_atom_Å": 2.1, "bader_charge_of_the_bound_molecule_e": 0.01, "binding_energy_eV": {"r²SCAN+rVV10": -0.69, "rev-vdW-DF2": -0.63, "optB88-vdW": -0.95, "HSE06-D3(BJ)": -0.75, "ωB97M-V": -0.81, "spread": "0.32 eV (46%)"}, "vibrations": "estimated", "desorption": {"log10_rate_constant_per_second": {"r²SCAN+rVV10": [12.2, "at once", "at once"], "rev-vdW-DF2": ["at once", "at once", "at once"], "optB88-vdW": [9.1, 11.0, 12.3], "HSE06-D3(BJ)": [11.5, 12.9, "at once"], "ωB97M-V": [10.8, 12.4, "at once"]}}}}}, "comparison": {"about": "These are calculated steps on ideal slabs, and no forecast of whether or where a film grows, even where the methods agree. A rule that we built on such steps called 22 of 50 published cases of selective deposition rightly (44%), where always saying “no selectivity” gets 25. What follows comes from the same states as the rates above. The precursor's uptake is how often an empty site gains it for at least a second. Where the bound molecule stays that long, every collision is assumed to count, less any that a calculated saddle before that state turns back. Otherwise it's the collisions times the chance of its likeliest reaction that leaves its central atom there. It has a range where a product can fall back or carry that atom off, or where the whole molecule, if it ignored its neighbours, would fill most sites but leaves within a second, as the further step that uses that state up takes a second or no time. Where r²SCAN+rVV10 has a by-product leave within that second, its calculated exit is the further step, and gives no range. By our own criterion the inhibitor stays where a lone molecule takes the layer's form within 100 s at 100 Pa, and then can't return to the gas within a second. A form that loses an H to a metal, or an acidic one to a bare metallic nitride's N or a metal's adsorbed O (whose hop to the metal is assumed), stays instead unless it's over 0.2 eV uphill in free energy, with that H adsorbed or gone as H₂ at 0.1 Pa, and always where we lack the H's energy. The layer is then taken to be complete, unless heat removes one of its molecules, or takes one over the top of a scission on a metal (other than a β hydrogen's), within a second, which may only thin it, and the precursor then has no rate. Nor has it where a form that wouldn't last crosses such a top, or loses one of two fragments other than H, sooner than it returns to the gas. Otherwise, where no form stays the surface is taken to be clean, though a few molecules may still break there, and where only another form does, whose layer wasn't calculated, the precursor has no rate. A layer is full by our own cut-off on what a further molecule gains, and a missing molecule's site is as it was before the inhibitor came. Further bonds, cross-links and reactions of a molecule's leftover ligands are left out, and only a few sorts of loss were searched. A form that has given off a by-product is assumed not to return, though on a hydroxylated oxide it might, by taking a neighbouring OH's proton.", "the_inhibitor's_fate": {"Ru(0001)": {"r²SCAN+rVV10": ["thins or decomposes", "thins or decomposes", "thins or decomposes"], "rev-vdW-DF2": ["thins or decomposes", "thins or decomposes", "thins or decomposes"], "optB88-vdW": ["thins or decomposes", "thins or decomposes", "thins or decomposes"]}, "HfO₂": {"r²SCAN+rVV10": ["is thinned by heat", "is thinned by heat", "is thinned by heat"], "rev-vdW-DF2": ["is thinned by heat", "is thinned by heat", "is thinned by heat"], "optB88-vdW": ["is thinned by heat", "is thinned by heat", "is thinned by heat"], "HSE06-D3(BJ)": ["is thinned by heat", "is thinned by heat", "is thinned by heat"], "ωB97M-V": ["is thinned by heat", "is thinned by heat", "is thinned by heat"]}}, "log10_of_the_precursor's_uptake_on_Ru(0001)_over_that_on_HfO₂": {"without the inhibitor": {"r²SCAN+rVV10": [0.0, 0.0, 0.0], "rev-vdW-DF2": [0.0, 0.0, 0.3], "optB88-vdW": [0.0, 0.0, 0.0], "spread": [0.0, 0.0, 0.3]}}, "at_250_C": {"without the inhibitor": "By r²SCAN+rVV10, on Ru(0001) the precursor binds by 3.5 eV and stays, and is assumed to be taken up at every collision, which is an upper limit, as any barrier on its way in is left out. On HfO₂ the precursor is taken up by reacting (O–H* + HfCp(NMe₂)₃ → O–Hf(C₅H₅)(NMe₂)₂* + HNMe₂), at about 10^4 s⁻¹. Its calculated uptake is within tenfold on the two by all 3 methods. It's over 1 s⁻¹ on both by all 3 methods."}}, "run_times": {"about": "Measured hours of all the calculations that this pair draws on, most of which other records share. A card is a GPU.", "programs": ["dft", "dft", "PET-MAD-S 1.6.0", "dft-python", "simple-dftd3 1.7"], "r²SCAN+rVV10": {"core_hours": 1885.43, "card_hours": 0.13}, "rev-vdW-DF2": {"core_hours": 257.02}, "optB88-vdW": {"core_hours": 267.45}, "HSE06-D3(BJ)": {"core_hours": 166.29, "card_hours": 0.12}, "ωB97M-V": {"core_hours": 519.61, "card_hours": 0.27}, "searches, and other runs": {"core_hours": 1062.58, "card_hours": 0.35}}}